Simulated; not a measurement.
{"material": "amorphous La₇₀Ta₃₀ oxide", "nominal_atomic_percent": {"La": 25.0, "O": 64.29, "Ta": 10.71}, "how_its_cells_were_made": "The learned potential PET-MAD-S 1.6 cooled 6 melts of about 101 atoms (starting temperature 4300 to 4500 K) at 95 to 99 K/ps, with its pressure corrected to DFT's, to 45% of their starting temperature, and then to 300 K in a few ps. VASP, in r²SCAN+rVV10 without spin, then relaxed each glass's atoms and volume at 0 K. Springs kept the hot anions from pairing. So fast a quench leaves more disorder than a real glass has, and the composition may really crystallise or unmix.", "cell": "Number 1 of 6. One cell's values scatter about the glass's.", "atoms_in_the_cell": {"La": 25, "O": 65, "Ta": 11}, "structure": {"method": "A learned potential's quench, last relaxed in r²SCAN+rVV10 by our DFT code.", "cubic_cell_side_angstrom": 11.532, "positions_angstrom": {"La": [[3.82, 7.23, 8.21], [7.64, 7.65, 10.99], [5.89, 10.65, 8.77], [8.45, 3.83, 2.79], [9.72, 6.9, 4.9], [6.02, 5.57, 5.54], [7.4, 10.71, 1.72], [1.47, 10.01, 9.81], [0.47, 3.15, 9.61], [1.27, 4.82, 6.28], [7.05, 1.43, 5.73], [11.02, 8.71, 1.25], [1.27, 8.85, 6.08], [7.66, 2.08, 10.52], [4.71, 3.55, 8.36], [5.38, 4.95, 0.18], [2.26, 3.54, 1.68], [2.31, 6.63, 11.33], [10.94, 7.12, 9.08], [2.78, 10.97, 2.88], [5.1, 9.28, 5.33], [2.55, 0.77, 6.97], [3.62, 1.17, 10.72], [2.67, 6.83, 3.38], [10.92, 1.33, 1.2]], "O": [[9.02, 0.82, 6.87], [7.58, 5.82, 3.87], [3.71, 8.43, 10.44], [5.55, 3.51, 3.98], [9.8, 10.69, 2.59], [0.23, 3.25, 2.73], [9.22, 3.44, 8.93], [1.89, 2.46, 5.15], [11.3, 10.77, 0.02], [2.76, 4.55, 3.91], [0.52, 6.74, 5.21], [6.73, 1.05, 3.29], [6.23, 6.22, 7.81], [3.75, 1.81, 3.11], [6.13, 11.13, 6.41], [0.24, 2.17, 7.39], [0.68, 6.54, 1.8], [4.31, 2.93, 0.74], [3.36, 11.18, 8.88], [4.47, 1.95, 6.13], [0.61, 5.21, 8.43], [10.9, 3.89, 5.28], [2.95, 8.28, 1.58], [5.0, 9.9, 2.42], [3.87, 4.49, 6.25], [7.89, 8.42, 2.57], [0.68, 0.66, 3.1], [7.46, 8.74, 8.9], [9.66, 7.77, 7.18], [0.84, 9.56, 3.28], [6.83, 3.13, 1.27], [5.2, 7.06, 3.73], [3.3, 7.57, 5.77], [10.63, 0.86, 9.46], [10.42, 9.61, 9.21], [9.68, 1.91, 3.67], [1.55, 8.12, 8.25], [3.19, 10.7, 0.41], [5.61, 1.6, 9.45], [8.94, 9.42, 0.08], [7.4, 5.77, 1.27], [0.62, 8.15, 10.91], [11.26, 0.54, 5.41], [8.05, 11.46, 9.53], [2.66, 2.48, 8.81], [2.94, 10.51, 5.18], [3.46, 5.5, 1.42], [8.87, 0.63, 0.37], [10.47, 9.32, 5.06], [6.71, 4.24, 9.73], [3.94, 5.37, 9.85], [1.43, 1.94, 0.02], [5.59, 7.43, 0.94], [7.19, 7.91, 5.78], [5.04, 8.9, 7.54], [9.98, 5.6, 2.79], [6.83, 3.51, 7.06], [8.53, 6.31, 9.14], [5.68, 0.71, 0.83], [9.81, 3.66, 0.8], [6.1, 9.72, 11.32], [8.43, 5.59, 6.6], [9.96, 6.67, 0.06], [0.74, 4.71, 11.48], [0.66, 10.87, 7.55]], "Ta": [[11.0, 10.73, 3.98], [10.79, 5.35, 1.09], [7.95, 4.59, 8.26], [10.74, 0.65, 7.52], [9.61, 10.78, 10.38], [11.41, 2.37, 4.37], [6.72, 7.0, 2.57], [4.42, 9.19, 0.61], [5.54, 2.0, 2.13], [7.8, 7.52, 7.53], [3.79, 3.11, 4.77]]}}, "density": {"method": "The volume that VASP's r²SCAN+rVV10 gave after the learned potential's quench.", "known_error": "It was 4% from the measured density (root mean square) in 45 oxide glasses and dense films.", "g_per_cm3": 7.04}, "thermal_conductivity": {"method": "Calculated by the harmonic theory of Allen and Feldman, in r²SCAN+rVV10 without spin, by our plane-wave PAW DFT code. That relaxed the cell's atoms again at its volume, to 0.003 eV/Å, and found its force constants by perturbation theory, at 500 eV and Γ. They were interpolated to 4×4×4 wavevectors, with the long-ranged forces of the Born charges. A mode's diffusivity sums its couplings to the others by the heat flux, and we gave that sum's delta function a Gaussian's standard deviation of 0.89 meV, which is four spacings of the lower half of the modes. The modes have Bose–Einstein statistics, and the structure is frozen at every temperature. Anharmonicity, the long free paths of sound waves, any electrons' heat and a film's interfaces are left out.", "known_error": "It usually reads low, and it failed its check on films. For about 55 bulk oxide glasses at room temperature, it gave a median 0.8 of the measured value, and 0.65 to 1.1 for eight in ten. About a quarter of those were measured as diffusivities, which we multiplied by our own heat capacities. For 19 oxide and nitride films the median was 0.8 too, but that range was 0.5 to 1.6, and it predicted the changes between one laboratory's films no better than assuming none. In–Zn and In–Ga–Zn oxides read 0.45 to 0.75, and no oxide of Hf or Zr could be checked. Other temperatures are nearly unchecked, and the cold values can be much lower still, as Si₃N₄'s was at 100 K.", "at_300_k_w_per_m_k": 0.693, "along_x_y_and_z_at_300_k_w_per_m_k": [0.641, 0.722, 0.715], "by_temperature_w_per_m_k": {"100 K": 0.382, "150 K": 0.506, "200 K": 0.592, "250 K": 0.652, "300 K": 0.693, "400 K": 0.742, "500 K": 0.769, "600 K": 0.784}}, "dielectric_response": {"method": "Perturbation theory in r²SCAN+rVV10 by our DFT code, on a shifted 2×2×2 mesh, with the ions' part from the harmonic modes at Γ. One soft mode can dominate that part in a cell.", "known_error": "These weren't themselves checked against measurements. In 356 oxide cells both constants were a median 2% above those of a method in VASP, whose static constant erred by about 25% against measured oxides. That one was 1.6 to 1.8 times too high for five of nine films with much La or Zr, and only 0.4 to 0.6 of the four highest measured constants, those of Nb₂O₅, SrTa₂O₆, LaLuO₃ and a bismuth borate.", "electronic_dielectric_constant": 4.28, "static_dielectric_constant": 21.9, "mean_born_charges_e": {"La": 4.2, "O": -2.53, "Ta": 5.41}}, "run_times": ["r²SCAN+rVV10 relaxation, perturbation theory with a field and Allen–Feldman sums in our DFT code (101 atoms): 789 s on 16 vCPUs (AMD EPYC)."]}